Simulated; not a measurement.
{"formula": "Na2Co(SeO4)2·2H2O", "space_group": "P-1", "property": "dielectric response", "method": {"name": "r²SCAN+U (U = 2.3 eV on Co) finite displacements for the vibrations and the Born charges, by forces and Berry phases, and HSE06 perturbation theory for the electronic permittivity, at 0 K, in its magnetic order", "program": "dft", "known_error": "In our tests of this method on magnetic insulators in which HSE06 gave a value, most of them with a U, the electronic permittivity was typically 5% from the measured one (12 crystals, whose mean errors reached 10%), and the static one typically 7% (15, many measured at room temperature, whose mean errors reached 21%), but no tested crystal was molecular or hydrogen-bonded."}, "notes": ["Perturbation theory here doesn't take r²SCAN with spin, so the electronic permittivity is HSE06's, on the same structure.", "Harmonic stretches of bonds to H lie several per cent above the real ones.", "Any group that turns in the real crystal, and would add to the static permittivity, is held here in one orientation.", "The indices and the reflectance, at normal incidence, hold well below the gap and above the vibrations, and the polarisability is by Clausius and Mossotti's relation. A single permittivity is a mean over directions, and the single index and the reflectance follow from the mean electronic permittivity. The principal indices are listed lowest first, and the birefringence is their spread.", "Tensors have x along a and y in the plane of a and b, and a Born tensor is that of the atom at its site's listed position, with a row for each direction of the field. An element's sites are numbered in the structure's order.", "The listed frequencies are harmonic, at Γ and transverse, with each degenerate set given once. Stability away from Γ wasn't calculated.", "The remaining notes are on the crystal's structure and ground state.", "In our tests on oxides, the gap in r²SCAN with a U missed measured ones by 0.5 eV on average, and was about as often too wide as too narrow.", "r²SCAN+U can choose the wrong magnetic order, or give one to a crystal that really has none."], "values": {"static_permittivity": 7.16, "electronic_permittivity": 2.65, "ionic_permittivity": 4.51, "refractive_index": 1.63, "principal_refractive_indices": [1.596, 1.634, 1.651], "birefringence": 0.055, "reflectance_below_the_gap": 0.057, "electronic_polarisability_Å3_per_formula_unit": 17.3, "static_permittivity_tensor": [[6.7, -0.51, -0.66], [-0.51, 7.49, 0.34], [-0.66, 0.34, 7.28]], "electronic_permittivity_tensor": [[2.67, 0.02, -0.01], [0.02, 2.64, 0.09], [-0.01, 0.09, 2.64]], "born_charges_e": [{"site": "Na", "mean": 1.17, "tensor": [[1.13, 0.03, 0], [0, 1.24, -0.1], [-0.09, -0.12, 1.13]]}, {"site": "Co", "mean": 2.25, "tensor": [[2.76, -0.22, -0.29], [-0.02, 1.82, -0.03], [0.12, 0.31, 2.15]]}, {"site": "H1", "mean": 0.72, "tensor": [[0.52, 0.27, 0], [0.51, 1.31, -0.22], [0.03, -0.12, 0.32]]}, {"site": "H2", "mean": 0.7, "tensor": [[0.4, -0.03, 0.04], [0, 0.63, 0.51], [0.07, 0.5, 1.07]]}, {"site": "Se", "mean": 3.27, "tensor": [[3.39, 0.12, 0.24], [-0.22, 3.15, 0.5], [-0.12, 0.22, 3.27]]}, {"site": "O1", "mean": -1.24, "tensor": [[-0.92, -0.09, -0.04], [-0.28, -1.46, 0.03], [-0.09, -0.05, -1.35]]}, {"site": "O2", "mean": -1.46, "tensor": [[-2.04, 0.03, 0.49], [0.11, -1.12, -0.15], [0.42, -0.14, -1.22]]}, {"site": "O3", "mean": -1.57, "tensor": [[-1.08, 0.02, 0.07], [0.08, -2.1, -0.58], [0.19, -0.62, -1.53]]}, {"site": "O4", "mean": -1.27, "tensor": [[-0.99, -0.04, -0.04], [0.02, -1.48, 0.28], [0.04, 0.36, -1.33]]}, {"site": "O5", "mean": -1.44, "tensor": [[-1.8, -0.19, -0.62], [-0.21, -1.08, -0.25], [-0.53, -0.19, -1.45]]}], "infrared_active_frequencies_cm-1": [92, 113, 129, 154, 158, 172, 203, 219, 239, 276, 286, 335, 365, 405, 416, 436, 463, 671, 790, 801, 821, 843, 905, 927, 1638, 3274, 3407], "permittivity_that_each_adds": [0.6, 0.32, 0.61, 0.37, 0.34, 0.39, 0.14, 0.25, 0.1, 0.09, 0.17, 0.04, 0.06, 0.13, 0.13, 0.16, 0.01, 0.05, 0.21, 0.08, 0.14, 0.04, 0.0, 0.03, 0.01, 0.03, 0.03], "other_optical_frequencies_cm-1": [81, 90, 103, 131, 139, 155, 159, 196, 220, 253, 272, 346, 346, 382, 429, 434, 448, 661, 762, 796, 828, 839, 855, 916, 1714, 3262, 3394], "highest_polar_longitudinal_frequency_cm-1": 3471}, "structure": {"cell": {"a": 5.526, "b": 5.939, "c": 7.172, "alpha": 108.56, "beta": 98.63, "gamma": 107.51}, "sites": [["Na", "2i", 0.3442, 0.7186, 0.2504], ["Co", "1a", 0, 0, 0], ["H", "2i", 0.0807, 0.1554, 0.7012], ["H", "2i", 0.14, 0.1218, 0.3905], ["Se", "2i", 0.3289, 0.6663, 0.7601], ["O", "2i", 0.0695, 0.9584, 0.2721], ["O", "2i", 0.0787, 0.6626, 0.8647], ["O", "2i", 0.2843, 0.3656, 0.6281], ["O", "2i", 0.3509, 0.8314, 0.6167], ["O", "2i", 0.4023, 0.228, 0.0489]], "relaxed_in": "r²SCAN+U (U = 2.3 eV on Co)", "starting_structure": "a measured one from the Crystallography Open Database"}, "ground_state": {"method": "r²SCAN+U", "program": "dft", "energy_above_hull_meV_per_atom": 0, "magnetic_order": "antiferromagnetic"}, "notes_on_the_results": {"notes": ["Of the 4.51 that the ions add to the mean permittivity, 0.61 comes from the vibration at 129 cm⁻¹ (kinetic energy 55% Na and 37% O), 0.60 from that at 92 cm⁻¹ (45% Na and 42% O) and 0.39 from that at 172 cm⁻¹ (49% O, 23% Co and 20% Na). The polar vibrations' mean frequency, weighted by what each adds and taken over inverse squares, is 153 cm⁻¹.", "The lowest optical vibration's kinetic energy is 47% O, 41% Se and 12% Na, and the highest one's 93% H.", "The structure's symmetry forbids piezoelectricity.", "For comparison, the crystal was relaxed again and calculated wholly in PBEsol, with a U of 3.32 eV on Co. Its volume there is 0.2% larger. Its gap on the k-mesh is then 2.87 eV. That gives a mean electronic permittivity of 2.97 and a static one of 7.83, with the lowest vibration at 82 cm⁻¹. That relaxation, and any run in PBEsol with phonons or Berry phases, count in this record's times, but not in its values."]}, "run_times": {"this_property": ["r²SCAN+U finite-difference Γ-point phonons with their ground state (38 atoms, 24 k-points, spin-polarised): 22 min on 16 vCPUs (AMD EPYC).", "r²SCAN+U single point with Berry-phase polarisation, 58 runs (38 atoms, 36 k-points, spin-polarised): 16 to 58 s each on 16 vCPUs (AMD EPYC), summing to 41 min.", "HSE06 single point (38 atoms, 8 k-points, spin-polarised): 9.1 min on 16 vCPUs (AMD EPYC).", "HSE06 DFPT permittivity and Born charges with their ground state (38 atoms, 8 k-points, further k-points of its own for the field's response, spin-polarised): 6.2 min on 32 vCPUs (AMD EPYC).", "PBEsol+U single point, 3 runs (38 atoms, spin-polarised): from 11 s (24 k-points) to 47 s (112 k-points) on 16 vCPUs (AMD EPYC), summing to 69 s.", "PBEsol+U search for the lowest filling of the orbitals (38 atoms, 8 k-points, spin-polarised, light settings): 99 s on 4 vCPUs (AMD EPYC).", "PBEsol+U relaxation (38 atoms, 24 k-points, spin-polarised, 7 steps): 54 s on 16 vCPUs (AMD EPYC).", "PBEsol+U single point with band energies, 2 runs (38 atoms, 112 k-points, spin-polarised): 45 s (bands at 29 k-points) and 60 s (bands at 117 k-points) on 16 vCPUs (AMD EPYC).", "PBEsol+U DFPT Γ-point phonons, permittivity and Born charges with their ground state (38 atoms, 48 k-points, 192-point k-mesh for the field's response in a reduced basis, spin-polarised): 1.7 h on 32 vCPUs (Intel Xeon).", "Together these used 79 vCPU-hours."]}}